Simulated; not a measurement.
{"formula": "Ag2MnSbSe4", "space_group": "Pmn2_1", "property": "magnetic moments under pressure", "method": {"name": "r²SCAN+rVV10, from cells of slightly less and more volume with the shape and atoms relaxed, at 0 K", "program": "dft", "known_error": "In our tests of r²SCAN on three strongly magnetic metals, the net moment's fall with pressure was within 12% of the measured one in two of them, but three times too small in YFe₂, and in 29 crystals whose d ln m/d ln V was 1 or more, another meta-GGA found no magnetic order in half, and typically differed by a factor of two in the rest."}, "notes": ["The values leave out spin–orbit coupling.", "The remaining notes are on the crystal's structure and ground state.", "r²SCAN+rVV10 can give a metal moments that are too large, or that the real one lacks, and can choose the wrong order."], "caution": "The crystal's structure or ground state is in some doubt; see the notes after the results.", "structure": {"cell": {"a": 8.571, "b": 7.302, "c": 6.894}, "sites": [["Ag", "4b", 0.2493, 0.1861, 0], ["Mn", "2a", 0, 0.332, 0.5081], ["Sb", "2a", 0, 0.6841, 0.0139], ["Se", "2a", 0, 0.3496, 0.1436], ["Se", "2a", 0, 0.6512, 0.6351], ["Se", "4b", 0.2289, 0.1574, 0.6227]], "relaxed_in": "r²SCAN+rVV10", "starting_structure": "a calculated one from the Alexandria database"}, "values": {"log_moment_slope_with_log_volume": 0.61, "hydrostatic_bulk_modulus_GPa": 44.0}, "ground_state": {"method": "r²SCAN+rVV10", "program": "dft", "energy_above_hull_meV_per_atom": 106, "magnetic_order": "ferromagnetic"}, "notes_on_the_results": {"notes": ["With 2% less and more volume (steps of 0.02 in ln V), and the shape and atoms relaxed, in the same magnetic order, the pressure changes by +0.86 and −0.90 GPa, which is a bulk modulus of 44.0 GPa. Each 1% of volume changes a by −0.12%, b by 0.69% and c by 0.43%.", "The integral of the spin density's size, which is 0.66 μB per atom, changes by −1.32% when squeezed and by +1.10% when stretched, so d ln m/d ln V is 0.61. The net moment changes by +0.006 and −0.007 μB per formula unit.", "The remaining notes are on the crystal's structure and ground state.", "The ground state's bands, in r²SCAN+rVV10, touch or overlap only slightly, and that functional can close a real gap."]}, "run_times": {"this_property": ["r²SCAN+rVV10 relaxation in a fixed cell, 8 runs (16 atoms, 200 k-points, spin-polarised): from 91 s (3 steps) to 5.2 min (5 steps) on 16 vCPUs (Intel Xeon), summing to 28 min."]}}